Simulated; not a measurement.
{"formula": "CsBa2Cr2F11", "space_group": "I4/mmm", "property": "surface energy and band edges", "of": {"face": "(1 0 3)", "terminations": ["2 F, with BaF at 0.26 Å beneath it as cut", "F, with 2 F at 0.70 Å beneath it as cut"]}, "method": {"name": "r²SCAN+U (U = 1 eV on Cr) on a slab", "program": "dft"}, "notes": ["The cut breaks 8.4 Ba–F (2.77 to 3.01 Å), 5.6 Cs–F (3.12 Å) and 1.4 Cr–F (1.92 Å) bonds per nm², for the two new faces together.", "The slab's two sides differ, so its energy and stress are their means, and any pair of numbers is in the order of the terminations.", "With a U, the d or f electrons at a face may have several states, and no other was sought.", "The slab is bare and stoichiometric. A learned potential (PET-OMat) chose its cut.", "The remaining notes are on the crystal's structure and ground state.", "In our tests on five chlorides and bromides, the gap in r²SCAN with a U was up to 1.5 eV too narrow. We have tested no fluoride, whose gap may be several eV too narrow.", "r²SCAN+U can choose the wrong magnetic order, or give one to a crystal that really has none."], "caution": "Some of these results are doubtful; see the notes after them.", "structure": {"cell": {"a": 6.022, "c": 15.205}, "sites": [["Cs", "2a", 0, 0, 0], ["Ba", "4d", 0, 0.5, 0.25], ["Cr", "4e", 0, 0, 0.3736], ["F", "2b", 0, 0, 0.5], ["F", "4e", 0, 0, 0.2486], ["F", "16m", 0.2238, 0.2238, 0.3654]], "relaxed_in": "r²SCAN+U (U = 1 eV on Cr)", "starting_structure": "a measured one from the Crystallography Open Database", "slab": {"atoms": 80, "thickness_A": 19.4, "surface_cell": {"a": 6.02, "b": 12.18, "gamma": 104.3}}}, "values": {"mean_surface_energy_J_per_m2": null, "ionisation_energy_eV": null, "electron_affinity_eV": null}, "ground_state": {"method": "r²SCAN+U", "program": "dft", "energy_above_hull_meV_per_atom": 0, "magnetic_order": "antiferromagnetic"}, "notes_on_the_results": {"notes": ["As cut, the slab has an electric field inside, from a polar cut or from charge that passes between its sides, and it wasn't relaxed. Another termination of this face needn't have one. Such a field tilts a slab's levels, and makes its energy depend on its thickness. So its figures are unreliable, and none is given as a value."], "on_the_method": {"known_error": "None applies, since it gives no value."}}, "run_times": {"this_property": ["The learned potential PET-OMat, first guess at the structure, which DFT may not use (16 atoms): 13 s on 4 vCPUs (AMD EPYC).", "The learned potential PET-OMat, screening and relaxations of candidate slabs, 3 runs (at most 96 atoms): from 1.9 min (1 face) to 8.9 min (12 faces) on 16 vCPUs (AMD EPYC), summing to 15 min.", "r²SCAN+U relaxation in a fixed cell, 3 runs (spin-polarised, cell with vacuum): from 27 s (32 atoms, 9 k-points, 5 steps) to 4.0 min (96 atoms, 4 k-points, 7 steps) on 16 vCPUs (AMD EPYC), summing to 5.5 min.", "r²SCAN+U single point, 4 runs (spin-polarised): from 17 s (32 atoms, 16 k-points, cell with vacuum) to 4.8 min (16 atoms, 765 k-points) on 16 vCPUs (AMD EPYC), summing to 6.4 min.", "r²SCAN+U single point, 2 runs (spin-polarised): 22 s (16 atoms, 4×4×4 k-mesh) and 2.2 min (32 atoms, 28 k-points) on 4 vCPUs (Intel Xeon).", "r²SCAN+U single point (96 atoms, 4 k-points, spin-polarised, cell with vacuum): 6 s on one H100 GPU.", "r²SCAN+U relaxation in a fixed cell, 5 runs (spin-polarised, cell with vacuum): from 43 s (48 atoms, 9 k-points, 4 steps) to 7.0 min (160 atoms, 4 k-points, 6 steps) on 16 vCPUs (AMD EPYC), summing to 15 min.", "r²SCAN+U single point, 12 runs (spin-polarised): from 26 s (32 atoms, 32 k-points) to 20 min (80 atoms, 45 k-points, cell with vacuum) on 16 vCPUs (AMD EPYC), summing to 38 min.", "r²SCAN+U single point, 2 runs (spin-polarised): 51 s (32 atoms, 4 k-points, cell with vacuum) and 59 s (16 atoms, 56 k-points) on 4 vCPUs (AMD EPYC).", "r²SCAN+U single point with band energies, 4 runs (spin-polarised, cell with vacuum): from 69 s (48 atoms, 16 k-points, bands at 10 k-points) to 12 min (160 atoms, 4 k-points, bands at 14 k-points) on 16 vCPUs (AMD EPYC), summing to 24 min.", "r²SCAN+U single point with band energies, 2 runs (16 atoms, bands at 1 k-point, spin-polarised): 22 s (3×3×3 k-mesh) and 24 s (32 k-points) on 4 vCPUs (AMD EPYC).", "HSE06 single point with band energies (16 atoms, 3×3×3 k-mesh, bands at 4 k-points, spin-polarised): 47 s on 16 vCPUs (AMD EPYC).", "HSE06 single point, 4 runs (spin-polarised, cell with vacuum): from 60 s (32 atoms, 4 k-points) to 2.5 min (64 atoms, 2 k-points) on 16 vCPUs (AMD EPYC), summing to 7.7 min.", "Together these used 30 vCPU-hours and 6 s of an H100.", "These runs were for 5 cuts of its faces together."]}}